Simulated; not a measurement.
{"formula": "AuSbSe", "space_group": "Pmn2_1", "property": "band gap", "method": {"name": "HSE06, without phonons or spin–orbit coupling, but for the values that name the coupling", "program": "dft", "known_error": "In our tests HSE06 closed several narrow gaps, of up to 0.3 eV, and an optical one of 0.75 eV. A zero can also be false where the real crystal has a lower symmetry."}, "notes": ["The calculation keeps the crystal's symmetry, so it could miss a gap that needs orbitals or charges to order, or atoms to pair."], "caution": "The crystal's structure or ground state is in some doubt; see the notes after the results.", "structure": {"cell": {"a": 3.953, "b": 5.018, "c": 7.748}, "sites": [["Au", "2a", 0, 0.2385, 0], ["Sb", "2a", 0, 0.0562, 0.3669], ["Se", "2a", 0, 0.4461, 0.5883]], "relaxed_in": "r²SCAN+rVV10", "starting_structure": "a calculated one from the Alexandria database"}, "values": {"band_gap_eV": 0.0, "band_gap_with_spin_orbit_eV": 0.0}, "ground_state": {"method": "r²SCAN+rVV10", "program": "dft", "energy_above_hull_meV_per_atom": 57, "band_gap_eV": 0.0, "band_gap_with_spin_orbit_eV": 0.0, "magnetic_order": "none"}, "notes_on_the_results": {"notes": ["When HSE06 is made self-consistent with spin–orbit coupling, there is still no gap.", "The remaining notes are on the crystal's structure and ground state.", "Another structure of this formula, one built by analogy with a form of AuSbTe, in space group C2/c, lies 56 meV per atom below the crystal."]}, "run_times": {"this_property": ["HSE06 single point with band energies (6 atoms, 108 k-points, bands at 6 k-points): 33 s on 16 vCPUs (AMD EPYC).", "r²SCAN+SOC single point with band energies (6 atoms, 180 k-points, with a search for the band edges over many further k-points): 16 s on 16 vCPUs (AMD EPYC).", "HSE06+SOC single point with band energies (6 atoms, 108 k-points, bands at 4 k-points): 4.2 min on 16 vCPUs (AMD EPYC).", "r²SCAN single point, 2 runs (6 atoms): 8 s (72 k-points) and 25 s (600 k-points) on 4 vCPUs (AMD EPYC).", "r²SCAN single point with band energies (6 atoms, 288 k-points, bands at 250 k-points): 13 s on 16 vCPUs (AMD EPYC).", "Together these used 87 vCPU-minutes."]}}